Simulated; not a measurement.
{"formula": "CaLaCo", "space_group": "Cmcm", "property": "plasma frequency and Fermi velocity", "method": {"name": "r²SCAN", "program": "The DFT code and BoltzTraP2 26.3.1", "known_error": "In our tests on 28 metals, its plasma frequencies missed the measured ones by 13% in the median and were mostly too high, most of all in the magnets Fe and FeSn, at 1.7 and 2.6 times the measured."}, "notes": ["BoltzTraP2 interpolated the bands from 3163 irreducible k-points. The sums over the Fermi surface are at 300 K, without spin–orbit coupling, averaged over magnetic domains. The plasma frequency is Drude's, unscreened. All electrons are taken to have one mean free path λ, which isn't calculated. Correlations that make electrons heavier are left out.", "These are the figures of the magnetic order that is given, and can change much with that order.", "The remaining notes are on the crystal's structure and ground state.", "r²SCAN puts the magnetic metals Cr, Fe and Co too low in energy beside many of their compounds, so one that has been made can seem unstable, most of all where that element is among its competing phases.", "r²SCAN can give a metal moments that are too large, or that the real one lacks, and can choose the wrong order."], "caution": "The crystal's structure or ground state is in some doubt; see the notes after the results.", "structure": {"cell": {"a": 4.071, "b": 23.043, "c": 4.008}, "sites": [["Ca", "4c", 0, 0.1926, 0.25], ["La", "4c", 0, 0.4283, 0.25], ["Co", "4c", 0, 0.0226, 0.25]], "relaxed_in": "r²SCAN", "starting_structure": "a calculated one from the Alexandria database"}, "values": {"plasma_frequency_eV": 1.71, "rms_fermi_velocity_1e5_m_per_s": 2.19, "resistivity_times_mean_free_path_1e-16_ohm_m2": 40.3, "lowest_plasma_frequency_eV": 1.56, "highest_plasma_frequency_eV": 1.79, "resistivity_times_mean_free_path_along_best_axis_1e-16_ohm_m2": 37.9, "resistivity_times_mean_free_path_along_worst_axis_1e-16_ohm_m2": 45.4}, "ground_state": {"method": "r²SCAN", "program": "dft", "energy_above_hull_meV_per_atom": 73, "magnetic_order": "antiferromagnetic"}, "notes_on_the_results": {"notes": ["The plasma frequency is 1.79 eV along c, 1.77 along b and 1.56 along a, with a root mean square of 1.71. On their own k-mesh, these sums have 0.73 states per eV and atom at the Fermi level.", "The resistivity times λ is 37.9 × 10⁻¹⁶ Ω m² along c, 38.4 along b and 45.4 along a, with a harmonic mean of 40.3.", "The remaining notes are on the crystal's structure and ground state.", "Another structure of this formula, one built by analogy with a form of NaLaCo, in space group P-3m1, lies 51 meV per atom below the crystal.", "In its magnetic order, a distortion strains the crystal by up to 0.4%, which is averaged out in the structure that is given."]}, "run_times": {"this_property": ["r²SCAN single point with band energies, 15 runs (12 atoms, 264 k-points, spin-polarised): from 44 s (bands at 158 k-points) to 5.9 min (bands at 320 k-points) on 16 vCPUs, summing to 26 min.", "BoltzTraP2, band interpolation and Boltzmann transport, 4 runs (12 atoms): from 4 s (18 bands, 59 irreducible k-points) to 8 s (20 bands, 1,140 irreducible k-points) on 4 vCPUs (AMD EPYC), summing to 21 s.", "BoltzTraP2, band interpolation and Boltzmann transport (12 atoms, 20 bands, 3,163 irreducible k-points): 28 s on 32 vCPUs (Intel Xeon).", "Together these used 7.1 vCPU-hours."]}}